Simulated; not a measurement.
{"formula": "TlBr", "space_group": "Pm-3m", "property": "the gap in a hybrid made for molecules, with unscreened exchange at long range", "method": {"name": "a long-range corrected hybrid, starting from the crystal as relaxed in r²SCAN+rVV10", "program": "dft", "settings": {"hybrid": "LC-wPBE"}, "run_in": "LC-ωPBE", "as_run": ["The DFT code calculated the crystal as relaxed in r²SCAN+rVV10, with no atom moved, in LC-ωPBE, which has no exact exchange at short range and 100% at long range, on PBE."], "in_general": "CAM-B3LYP (Yanai et al., 2004) and LC-ωPBE (Vydrov and Scuseria, 2006) lack a crystal's screening. Spin–orbit coupling and zero-point motion are left out. Allowing for those, in our tests CAM-B3LYP's gaps were 1 to 3 eV too wide in semiconductors and main-group oxides, and LC-ωPBE's 4 to 5, reaching 5 and 7 with partly filled d shells. CAM-B3LYP was within about 1 eV in alkali halides and alkaline-earth fluorides. The DFT code gives the levels and the moments. Our own scripts find the band edges, taking levels between the k-mesh's points from a like hybrid of shorter range.", "caveats": ["Spin–orbit coupling, which is left out, may narrow this gap. In our tests on 202 insulators with thallium, pooled over methods from PBE and r²SCAN to hybrids and G₀W₀, it took 0.15 eV off the gap in the median, and up to 1.0."]}, "notes": ["The DFT code calculated the crystal as relaxed in r²SCAN+rVV10, with no atom moved, in LC-ωPBE, which has no exact exchange at short range and 100% at long range, on PBE."], "structure": {"cell": {"a": 3.946}, "sites": [["Tl", "1a", 0, 0, 0], ["Br", "1b", 0.5, 0.5, 0.5]], "relaxed_in": "r²SCAN+rVV10", "starting_structure": "a measured one from the Crystallography Open Database"}, "values": {"band_gap_by_LC-ωPBE_in_eV": 6.65}, "notes_on_the_results": {"notes": ["Band gap (LC-ωPBE): 6.65 eV, direct, at X. Spin–orbit coupling, which is left out, may narrow this gap. In our tests on 202 insulators with thallium, pooled over methods from PBE and r²SCAN to hybrids and G₀W₀, it took 0.15 eV off the gap in the median, and up to 1.0. r²SCAN+rVV10's own gap is 2.18 eV, and direct."]}, "run_times": {"this_calculation": ["LC-ωPBE single point (2 atoms, 128 k-points): 4 s on 16 vCPUs (Intel Xeon).", "The DFT code, double-range-separated hybrid single point with band energies (2 atoms, 128 k-points, bands at 1 k-point): 6 s on 16 vCPUs (Intel Xeon).", "Together these used 2.7 vCPU-minutes."]}}